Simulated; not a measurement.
{"material": "amorphous Si₅₉Al₃₅B₆ oxynitride with 34% N", "family": "silicate glasses and oxynitrides", "design": {"base": "Si", "second": "B", "second_percent": 6, "third": "Al", "third_percent": 35, "fourth": null, "fourth_percent": 0, "nitrogen": 34}, "nominal_atomic_percent": {"Al": 13.81, "B": 2.37, "N": 20.58, "O": 39.96, "Si": 23.28}, "method": "One cell of this glass, which learned potentials quenched from the melt and DFT then relaxed. One cell's values scatter about the glass's. Springs kept the hot anions from pairing. So fast a quench leaves more disorder than a real glass has, and the composition may really crystallise or unmix. VASP then calculated the cells in r²SCAN+rVV10 at one k-point, without spin. A cell counts as relaxed if no force is over 0.15 eV/Å. A learned potential proposes how the ions follow a strain or a field, and directions in which it slides are pinned. That can leave one cell's modulus a fifth too high. The moduli are Voigt's averages, an upper bound. Neighbours are counted within 1.32 times the cation's usual distance to its three nearest anions, and their means are over the cations. The mean bond length averages each kind of bond's median. The formation energy is from the elements' crystals and molecules, whose runs had their own cutoff and k-meshes, with no correction. The electrons' responses are plain r²SCAN's. The spectrum is of independent electrons on a finer mesh, with the empty bands raised by HSE06's shift. Tauc's line is fitted where α is 30,000 to 200,000 per cm, and no gap is given where it ends well below the cells' lowest transitions. The index is at 633 nm, from ε∞ in a finite field, with that spectrum's dispersion.", "check_against_measurements": {"summary": "Against measurements on dense films and bulk glasses of oxides and oxynitrides, this method's mean error, and its root-mean-square error in a change, were: density 1% low and 5% (45 cases); Young's modulus 18% low and 21% (29 cases); index 1% high and 3% (34 cases); dielectric constant κ 3% low and 37% (76 cases); Tauc gap 13% low and 23% (31 cases, and 1 with no value). Over amorphous materials of all sorts, they were 1% high and 2% for 50 bond lengths, and 1% high and 13% for 53 coordination numbers. No formation energy or thermal conductivity was compared.", "properties": {"density": {"bar": "met", "least_change_taken_as_resolved": "12%"}, "Young's modulus": {"bar": "missed, with an error in a change of 21% (23% among films), against a bar of 11% and 64% for predicting no change", "least_change_taken_as_resolved": "26%"}, "refractive index": {"bar": "missed, with an error in a change of 4.1% among films, against a bar of 3.5% and 19% for predicting no change", "least_change_taken_as_resolved": "7%"}, "dielectric constant κ": {"bar": "missed, with an error in a change of 37% (45% among films), against a bar of 15% and 90% for predicting no change", "least_change_taken_as_resolved": "45%"}, "Tauc gap": {"bar": "missed, with an error in a change of 23%, against a bar of 9% and 39% for predicting no change", "least_change_taken_as_resolved": "26%"}, "mean bond length": {"bar": "missed, with an error in a change of 2.7% among films, against a bar of 2% and 22% for predicting no change", "least_change_taken_as_resolved": "4%"}, "mean coordination number": {"bar": "missed, with an error in a change of 13% (15% among films), against a bar of 10% and 69% for predicting no change", "least_change_taken_as_resolved": "17%"}}}, "caution": "Some of these results are doubtful; see the notes after them.", "atoms_in_the_cell": {"Al": 14, "B": 2, "N": 20, "O": 40, "Si": 23}, "density_g_per_cm3": 2.876, "youngs_modulus_gpa": 161.524, "mean_coordination": 4.077, "mean_bond_length_angstrom": 1.728, "formation_energy_ev_per_atom": -2.317, "static_dielectric_constant": 7.14, "refractive_index": 1.749, "tauc_gap_ev": 5.684, "bulk_modulus_gpa": 112.637, "shear_modulus_gpa": 64.046, "electronic_dielectric_constant": 3.001, "hse06_gap_between_levels_at_gamma_ev": 4.434, "failures": [], "structure_from_the_learned_potential": {"cubic_cell_side_angstrom": 10.441, "positions_angstrom": {"Al": [[5.33, 1.408, 2.366], [7.015, 9.193, 2.067], [9.097, 1.319, 9.539], [4.336, 4.557, 5.381], [9.624, 9.369, 1.491], [1.118, 2.901, 2.619], [1.306, 3.334, 9.313], [7.356, 3.623, 7.588], [5.81, 6.583, 1.35], [6.734, 3.714, 4.071], [4.324, 9.402, 0.571], [3.895, 1.916, 4.556], [2.175, 0.015, 2.731], [1.49, 8.164, 1.298]], "B": [[0.116, 1.519, 1.012], [0.365, 10.075, 8.178]], "N": [[4.799, 3.461, 3.827], [2.954, 5.636, 6.255], [0.612, 9.021, 2.668], [2.63, 3.882, 2.021], [2.322, 6.603, 1.139], [1.438, 7.48, 4.854], [8.326, 10.349, 2.718], [3.06, 7.205, 8.768], [5.436, 6.061, 7.67], [9.629, 0.271, 8.033], [3.525, 8.365, 6.625], [9.784, 2.429, 6.001], [6.573, 4.096, 5.983], [5.494, 6.196, 4.962], [9.802, 2.283, 2.109], [8.736, 7.025, 8.927], [1.51, 9.562, 8.425], [5.179, 2.772, 1.146], [6.365, 3.778, 9.108], [7.95, 0.449, 5.6]], "O": [[3.625, 2.949, 6.083], [0.358, 4.726, 2.377], [3.709, 1.074, 2.963], [8.94, 4.617, 7.407], [0.096, 2.267, 10.075], [7.004, 2.119, 3.026], [8.049, 2.052, 8.013], [6.164, 10.049, 7.314], [1.18, 4.724, 10.272], [6.575, 6.16, 10.326], [5.628, 10.186, 1.542], [7.917, 6.632, 6.372], [10.397, 8.06, 0.396], [2.802, 2.566, 8.821], [3.947, 8.105, 3.901], [5.733, 1.164, 9.447], [5.312, 0.895, 5.007], [9.308, 8.721, 4.748], [9.675, 6.726, 3.405], [9.825, 0.327, 0.473], [1.697, 2.381, 4.229], [0.442, 4.795, 5.364], [4.612, 7.67, 0.532], [3.98, 0.852, 7.359], [8.883, 5.934, 1.087], [10.397, 0.506, 4.505], [4.965, 5.375, 2.141], [4.202, 5.238, 9.966], [4.195, 9.595, 9.184], [8.078, 4.596, 3.279], [0.914, 3.797, 7.709], [6.289, 7.691, 2.696], [1.664, 1.358, 6.583], [2.746, 9.467, 1.269], [2.43, 10.029, 4.516], [7.699, 1.828, 0.418], [1.406, 1.305, 1.63], [8.093, 8.469, 0.872], [6.29, 8.902, 4.878], [0.215, 6.596, 7.031]], "Si": [[5.093, 0.265, 8.31], [0.091, 7.986, 3.941], [6.154, 2.538, 10.255], [2.915, 8.796, 8.191], [8.294, 1.642, 2.1], [5.698, 5.333, 9.257], [4.311, 3.906, 2.178], [10.247, 3.937, 6.611], [1.663, 5.056, 1.308], [3.426, 6.623, 10.307], [6.326, 10.31, 5.7], [8.859, 1.216, 6.827], [8.947, 10.24, 4.37], [0.727, 1.662, 5.308], [6.498, 5.842, 6.256], [9.273, 5.413, 2.569], [3.823, 6.69, 7.268], [9.1, 6.409, 7.512], [5.466, 7.661, 4.193], [2.815, 8.548, 5.024], [1.327, 6.104, 5.894], [8.986, 7.201, 0.049], [2.932, 2.084, 7.315]]}}, "structure_relaxed_by_dft": {"cubic_cell_side_angstrom": 10.43, "positions_angstrom": {"Al": [[5.33, 1.4, 2.363], [7.008, 9.182, 2.082], [9.094, 1.311, 9.521], [4.301, 4.562, 5.363], [9.607, 9.351, 1.479], [1.117, 2.899, 2.622], [1.31, 3.337, 9.308], [7.356, 3.599, 7.573], [5.792, 6.577, 1.347], [6.712, 3.711, 4.073], [4.325, 9.389, 0.573], [3.873, 1.909, 4.557], [2.18, 0.023, 2.712], [1.484, 8.165, 1.28]], "B": [[0.114, 1.522, 1.006], [0.395, 10.064, 8.205]], "N": [[4.777, 3.457, 3.828], [2.951, 5.64, 6.238], [0.611, 9.028, 2.657], [2.619, 3.88, 2.016], [2.321, 6.601, 1.155], [1.432, 7.48, 4.844], [8.321, 10.344, 2.712], [3.062, 7.202, 8.761], [5.433, 6.057, 7.654], [9.633, 0.243, 8.02], [3.5, 8.367, 6.618], [9.78, 2.429, 5.996], [6.582, 4.079, 5.973], [5.486, 6.182, 4.948], [9.79, 2.29, 2.099], [8.691, 7.055, 8.898], [1.551, 9.606, 8.533], [5.172, 2.768, 1.148], [6.371, 3.78, 9.096], [7.936, 0.453, 5.593]], "O": [[3.611, 2.953, 6.087], [0.347, 4.709, 2.369], [3.711, 1.075, 2.951], [8.941, 4.616, 7.424], [0.097, 2.268, 10.056], [6.987, 2.112, 3.036], [8.065, 2.039, 8.013], [6.158, 10.022, 7.311], [1.175, 4.74, 10.252], [6.569, 6.158, 10.32], [5.633, 10.176, 1.536], [7.915, 6.612, 6.345], [10.374, 8.032, 0.396], [2.808, 2.569, 8.836], [3.939, 8.093, 3.893], [5.749, 1.161, 9.443], [5.29, 0.891, 5.019], [9.285, 8.702, 4.732], [9.665, 6.729, 3.361], [9.807, 0.319, 0.466], [1.714, 2.37, 4.232], [0.432, 4.798, 5.352], [4.6, 7.661, 0.537], [3.986, 0.86, 7.373], [8.872, 5.906, 1.06], [10.385, 0.496, 4.519], [4.953, 5.369, 2.136], [4.196, 5.226, 9.948], [4.215, 9.574, 9.184], [8.057, 4.587, 3.268], [0.94, 3.793, 7.692], [6.279, 7.675, 2.689], [1.672, 1.332, 6.586], [2.747, 9.457, 1.257], [2.424, 10.035, 4.5], [7.693, 1.833, 0.423], [1.405, 1.306, 1.635], [8.078, 8.445, 0.886], [6.287, 8.896, 4.857], [0.214, 6.601, 7.026]], "Si": [[5.098, 0.261, 8.313], [0.091, 7.984, 3.921], [6.153, 2.547, 10.25], [2.911, 8.796, 8.19], [8.279, 1.66, 2.095], [5.695, 5.334, 9.239], [4.303, 3.899, 2.175], [10.244, 3.936, 6.607], [1.656, 5.056, 1.308], [3.413, 6.607, 10.296], [6.316, 10.298, 5.697], [8.87, 1.196, 6.823], [8.931, 10.227, 4.368], [0.736, 1.653, 5.311], [6.493, 5.821, 6.234], [9.255, 5.398, 2.553], [3.823, 6.692, 7.259], [9.085, 6.406, 7.5], [5.46, 7.646, 4.184], [2.807, 8.553, 5.013], [1.325, 6.104, 5.887], [8.959, 7.187, 0.037], [2.928, 2.085, 7.323]]}}, "notes_on_the_results": {"known_limit": "Over the 6 cells of amorphous Si₅₉Al₃₅B₆ oxynitride with 34% N, 3 of the 14 B atoms have only two neighbours. The learned potential's fast quench often leaves such atoms, so boron's coordination here, and the properties that depend on it, needn't be a real glass's."}, "run_times": ["melt and quench on the learned potential PET-MAD-S 1.6 (with VASP's single points, to correct its pressure), 6 runs (99 to 101 atoms): 7,483 to 8,206 s each on 4 vCPUs (AMD EPYC).", "r²SCAN+rVV10 relaxation in VASP, 6 runs (99 to 101 atoms): 199 to 415 s each on 16 vCPUs (AMD EPYC, Intel Xeon).", "r²SCAN response to a field in VASP, 4 runs (99 to 101 atoms): 635 to 961 s each on 16 vCPUs (AMD EPYC).", "r²SCAN+rVV10 force constants in VASP, 4 runs (99 to 101 atoms): 461 to 685 s each on 16 vCPUs (AMD EPYC, Intel Xeon).", "r²SCAN+rVV10 elastic constants in VASP, 5 runs (99 to 101 atoms): 591 to 910 s each on 16 vCPUs (AMD EPYC, Intel Xeon).", "HSE06 levels in VASP, 4 runs (99 to 101 atoms): 92 to 183 s each on 16 vCPUs (AMD EPYC, Intel Xeon).", "r²SCAN optical spectrum in VASP, 4 runs (99 to 101 atoms): 335 to 501 s each on 16 vCPUs (AMD EPYC, Intel Xeon).", "r²SCAN+rVV10 elastic constants in VASP, with no result: 584 s on 16 vCPUs (AMD EPYC)."]}